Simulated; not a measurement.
{"series": "Ir(MeCp)(chd)* → Ir(cyclo[C(CH2)CHCHCHCH])(chd)* + H* (MeCp is methylcyclopentadienyl, C6H7) (chd is 1,3-cyclohexadiene, C6H8), on the clean faces of conductors", "what_changes": "the face", "about": "These values are gathered from the members' own records, and the series may have further members that aren't given here. A pair of members is compared in the methods that have both. The methods disagree on it if two put it in opposite orders, each by more than any stated margin, and it's otherwise too close to tell if one is within that margin. Signs are counted likewise. A percentage is null where the mean size is within the margin. Agreement between methods doesn't show that they're right.", "quantities": [{"quantity": "the reaction's energy, in eV", "methods_and_checks": ["Plane-wave PAW DFT. rev-vdW-DF2 made the structures and vibrations, from starts that learned potentials proposed, and r²SCAN+rVV10, optB88-vdW and RPBE are single points on those structures. optB88-vdW is close kin to rev-vdW-DF2, so their agreement shows little, and RPBE has no dispersion, so it binds large fragments too weakly. A star marks what is adsorbed. Each fragment is alone in its cell on a clean face, where a film that grows is crowded and rough. Energies are electronic, with no zero-point energy unless they say so. Against 9 binding energies of H, O and small molecules on Ru, Rh and Ir, derived from measurements, the mean absolute error was 0.33 eV (29% of the mean size) in rev-vdW-DF2, 0.49 (43%) in r²SCAN+rVV10, 0.33 (29%) in optB88-vdW and 0.29 (25%) in RPBE. In rev-vdW-DF2, all of them were too strong. RPBE's error is mostly that of NH₃ and two alkanes, which it binds too weakly or not at all. In rev-vdW-DF2, 7 differences between them of over 0.2 eV (0.61 on average) were 25% off, and 100% had the right sign. So rev-vdW-DF2 missed our pass mark (0.2 eV and 25%, with differences under 50% off and 85% right in sign). Trends between faces are barely tested. No measured case had a halogen, a precursor or a large ligand, or was on Mo or a compound. In all 26 whole reactions that were checked against tabulated enthalpies (of metal halides, carbonyls and RuO₄), all four methods put the way from the gaseous precursor to the film too far uphill, by a mean 1.6 to 1.9 eV a molecule (47% to 57% of the mean size). Their spread doesn't show this error, and how it's shared among the steps is unknown."], "members": [{"member": "Ir(100)", "note": "Ir(MeCp)(chd)* has a ring that lies on the slab, and holds its Ir by only one carbon, so it's well on the way to splitting. Ir(cyclo[C(CH2)CHCHCHCH])(chd)* has a ring that lies on the slab, and holds its Ir by only one carbon, so it's well on the way to splitting.", "rev-vdW-DF2": -1.39, "r²SCAN+rVV10": -1.63, "optB88-vdW": -1.29, "RPBE": -0.93}, {"member": "Ir(111)", "note": "Ir(MeCp)(chd)* is taken as it lands from the gas, with no full bond from its Ir to the slab. A form with one may be much lower, and may be the one in which it lands on another face. Ir(cyclo[C(CH2)CHCHCHCH])(chd)* has a ring that lies on the slab, and holds its Ir by only one carbon, so it's well on the way to splitting.", "rev-vdW-DF2": -2.82, "r²SCAN+rVV10": -3.1, "optB88-vdW": -2.63, "RPBE": -1.71}, {"member": "Ir(211)", "note": "Ir(MeCp)(chd)* has a ring that lies on the slab, and holds its Ir by only one carbon, so it's well on the way to splitting. Ir(cyclo[C(CH2)CHCHCHCH])(chd)* has a ring that lies on the slab, and holds its Ir by only one carbon, so it's well on the way to splitting. Ir(cyclo[C(CH2)CHCHCHCH])(chd)* has a pose 0.12 eV lower in rev-vdW-DF2 that counts as broken, though its Ir–C distance is only 2.75 Å, so its energy depends on where a bond is taken to end.", "rev-vdW-DF2": -1.13, "r²SCAN+rVV10": -1.37, "optB88-vdW": -1.0, "RPBE": -0.93}], "agreement": {"margin": 0.05, "all methods but RPBE": {"on_each_member's_sign": {"agree": 3, "disagree": 0}, "on_each_pair's_order": {"agree": 3, "disagree": 0}}, "all methods": {"on_each_member's_sign": {"agree": 3, "disagree": 0}, "on_each_pair's_order": {"agree": 2, "disagree": 0, "too_close_to_tell": 1}}, "r²SCAN+rVV10 against rev-vdW-DF2": {"on_each_member's_sign": {"agree": 3, "disagree": 0}, "on_each_pair's_order": {"agree": 3, "disagree": 0}, "mean_difference": -0.253, "mean_absolute_difference_as_percent_of_the_mean_size": 14.2, "mean_absolute_difference_in_changes_between_members_as_percent_of_their_mean_size": 2.4}, "optB88-vdW against rev-vdW-DF2": {"on_each_member's_sign": {"agree": 3, "disagree": 0}, "on_each_pair's_order": {"agree": 3, "disagree": 0}, "mean_difference": 0.14, "mean_absolute_difference_as_percent_of_the_mean_size": 7.9, "mean_absolute_difference_in_changes_between_members_as_percent_of_their_mean_size": 5.3}, "RPBE against rev-vdW-DF2": {"on_each_member's_sign": {"agree": 3, "disagree": 0}, "on_each_pair's_order": {"agree": 2, "disagree": 0, "too_close_to_tell": 1}, "mean_difference": 0.59, "mean_absolute_difference_as_percent_of_the_mean_size": 33.1, "mean_absolute_difference_in_changes_between_members_as_percent_of_their_mean_size": 53.8}}}, {"quantity": "the barrier, as the rise from the reactants to the highest of them, the top and the products, in eV", "methods_and_checks": ["Plane-wave PAW DFT. rev-vdW-DF2 made the structures and vibrations, from starts that learned potentials proposed, and r²SCAN+rVV10, optB88-vdW and RPBE are single points on those structures. optB88-vdW is close kin to rev-vdW-DF2, so their agreement shows little, and RPBE has no dispersion, so it binds large fragments too weakly. A star marks what is adsorbed. Each fragment is alone in its cell on a clean face, where a film that grows is crowded and rough. Energies are electronic, with no zero-point energy unless they say so. Against 15 barriers of small molecules on Ru, Rh, Ir and NiAl, derived from measurements (three are those of functionals that match molecular beams, one of them RPBE), the mean absolute error was 0.41 eV (46% of the mean size) in rev-vdW-DF2, 0.50 (55%) in r²SCAN+rVV10, 0.35 (39%) in optB88-vdW and 0.16 (18%) in RPBE. On average rev-vdW-DF2 put the 7 from the gas 0.56 eV (77%) too low, the 5 splittings on the surface 0.29 eV (31%) too low and the 3 recombinations 0.28 eV (22%) too high. In rev-vdW-DF2, 29 differences between them of over 0.2 eV (0.87 on average) were 58% off, and 86% had the right sign. So rev-vdW-DF2 missed our pass mark (0.2 eV and 25%, with differences under 50% off and 85% right in sign). RPBE met it. Trends between faces are barely tested. No measured case had a halogen, a precursor or a large ligand, or was on Mo or a silicide. In all 26 whole reactions that were checked against tabulated enthalpies (of metal halides, carbonyls and RuO₄), all four methods put the way from the gaseous precursor to the film too far uphill, by a mean 1.6 to 1.9 eV a molecule (47% to 57% of the mean size). Their spread doesn't show this error, and how it's shared among the steps is unknown."], "members": [{"member": "Ir(100)", "note": "Ir(MeCp)(chd)* has a ring that lies on the slab, and holds its Ir by only one carbon, so it's well on the way to splitting. Ir(cyclo[C(CH2)CHCHCHCH])(chd)* has a ring that lies on the slab, and holds its Ir by only one carbon, so it's well on the way to splitting.", "rev-vdW-DF2": 0.78, "r²SCAN+rVV10": 0.74, "optB88-vdW": 0.86, "RPBE": 0.91}, {"member": "Ir(111)", "note": "Ir(MeCp)(chd)* is taken as it lands from the gas, with no full bond from its Ir to the slab. A form with one may be much lower, and may be the one in which it lands on another face. Ir(cyclo[C(CH2)CHCHCHCH])(chd)* has a ring that lies on the slab, and holds its Ir by only one carbon, so it's well on the way to splitting.", "rev-vdW-DF2": 0.6, "r²SCAN+rVV10": 0.62, "optB88-vdW": 0.71, "RPBE": 0.58}, {"member": "Ir(211)", "note": "Ir(MeCp)(chd)* has a ring that lies on the slab, and holds its Ir by only one carbon, so it's well on the way to splitting. Ir(cyclo[C(CH2)CHCHCHCH])(chd)* has a ring that lies on the slab, and holds its Ir by only one carbon, so it's well on the way to splitting. Ir(cyclo[C(CH2)CHCHCHCH])(chd)* has a pose 0.12 eV lower in rev-vdW-DF2 that counts as broken, though its Ir–C distance is only 2.75 Å, so its energy depends on where a bond is taken to end.", "rev-vdW-DF2": 1.42, "r²SCAN+rVV10": 1.45, "optB88-vdW": 1.57, "RPBE": 1.5}], "agreement": {"margin": 0.05, "all methods but RPBE": {"on_each_member's_sign": {"agree": 3, "disagree": 0}, "on_each_pair's_order": {"agree": 3, "disagree": 0}}, "all methods": {"on_each_member's_sign": {"agree": 3, "disagree": 0}, "on_each_pair's_order": {"agree": 3, "disagree": 0}}, "r²SCAN+rVV10 against rev-vdW-DF2": {"on_each_member's_sign": {"agree": 3, "disagree": 0}, "on_each_pair's_order": {"agree": 3, "disagree": 0}, "mean_difference": 0.00333, "mean_absolute_difference_as_percent_of_the_mean_size": 3.2, "mean_absolute_difference_in_changes_between_members_as_percent_of_their_mean_size": 8.5}, "optB88-vdW against rev-vdW-DF2": {"on_each_member's_sign": {"agree": 3, "disagree": 0}, "on_each_pair's_order": {"agree": 3, "disagree": 0}, "mean_difference": 0.113, "mean_absolute_difference_as_percent_of_the_mean_size": 12.1, "mean_absolute_difference_in_changes_between_members_as_percent_of_their_mean_size": 8.5}, "RPBE against rev-vdW-DF2": {"on_each_member's_sign": {"agree": 3, "disagree": 0}, "on_each_pair's_order": {"agree": 3, "disagree": 0}, "mean_difference": 0.0633, "mean_absolute_difference_as_percent_of_the_mean_size": 8.2, "mean_absolute_difference_in_changes_between_members_as_percent_of_their_mean_size": 18.3}}}]}